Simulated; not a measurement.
{"formula": "KNd(SO4)2·H2O", "space_group": "P2_1/c", "property": "effective masses", "method": {"name": "r²SCAN without spin–orbit coupling or phonons, as the bare bands' conductivity masses, averaged over each edge's carriers at 300 K", "program": "Our DFT code and BoltzTraP2 26.3.1"}, "notes": ["A carrier's mass is the harmonic mean over directions.", "The distance to the next band is the least at one k-point, among the states within 0.1 eV of the edge.", "A density-of-states mass gives the effective density of states at 300 K, and can lie under the conductivity mass where a band isn't parabolic.", "Real 4f levels, which are left out, can lie within the gap, and then take the place of a band edge.", "The remaining notes are on the crystal's structure and ground state.", "Nd is calculated as trivalent, with its 4f electrons held in the core, so their moment and levels are left out. Its PAW file is pslibrary's, regenerated with an added f projector that was set by agreement with VASP.", "The gap in r²SCAN is usually too narrow, but the 4f levels that are left out, above all Pr's and Tb's, can really lie inside a wide gap, and make the real one narrower still."], "caution": "Some of these results are doubtful; see the notes after them.", "values": {"electron_mass_mₑ": 0.79, "electron_masses_by_direction_mₑ": {"at 7° from a": 0.73, "along b": 0.77, "at 7° from the normal to the ab plane": 0.88}, "electron_density_of_states_mass_mₑ": 0.73, "effective_density_of_conduction_states_at_300_K_per_cm3": 1.6e+19, "conduction_bottom_at": "Γ", "distance_to_the_next_conduction_band_eV": 0.23, "hole_mass_mₑ": 18, "hole_masses_by_direction_mₑ": {"along b": 15, "at 12° from [101]": 15, "at 10° from [10−1]": 32}, "hole_density_of_states_mass_mₑ": 12, "effective_density_of_valence_states_at_300_K_per_cm3": 1e+21, "valence_top_at": "Γ", "distance_to_the_next_valence_band_eV": 0.0}, "structure": {"cell": {"a": 10.061, "b": 8.497, "c": 10.285, "beta": 118.18}, "sites": [["K", "4e", 0.2149, 0.1845, 0.1907], ["Nd", "4e", 0.2653, 0.6602, 0.0363], ["H", "4e", 0.2734, 0.5147, 0.4254], ["H", "4e", 0.4015, 0.4937, 0.5868], ["S", "4e", 0.0467, 0.6313, 0.1771], ["S", "4e", 0.4822, 0.687, 0.8923], ["O", "4e", 0.0483, 0.746, 0.0688], ["O", "4e", 0.0668, 0.7112, 0.3122], ["O", "4e", 0.0994, 0.049, 0.3868], ["O", "4e", 0.1743, 0.5211, 0.2113], ["O", "4e", 0.3027, 0.5412, 0.5278], ["O", "4e", 0.3329, 0.6082, 0.8333], ["O", "4e", 0.4036, 0.0831, 0.6128], ["O", "4e", 0.4671, 0.6742, 0.2983], ["O", "4e", 0.4755, 0.2634, 0.9555]], "relaxed_in": "r²SCAN", "starting_structure": "a calculated one from the Materials Project"}, "ground_state": {"method": "r²SCAN", "program": "our DFT code", "energy_above_hull_meV_per_atom": 2, "magnetic_order_without_4f_moments": "none"}, "notes_on_the_results": {"on_the_method": {"known_error": "We have no test on bands as narrow as its holes', whose masses depend strongly on the functional, and whose real carriers often hop as small polarons."}}, "run_times": {"this_property": ["Our DFT code, r²SCAN single point with band energies, 6 runs (60 atoms, 16 k-points): from 12 s (bands at 1 k-point) to 2.1 min (bands at 320 k-points) on 16 vCPUs (AMD EPYC), summing to 7.3 min.", "BoltzTraP2, band interpolation and Boltzmann transport (60 atoms, 22 bands, 273 irreducible k-points): 5 s on 4 vCPUs (AMD EPYC).", "Together these used 2.0 vCPU-hours."]}}